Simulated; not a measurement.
{"formula": "La2Ti3O9", "space_group": "P2_1", "property": "spin–orbit splittings at the band edges", "method": {"name": "r²SCAN with spin–orbit coupling", "program": "dft", "known_error": "In our tests on 11 semiconductors with no atom heavier than tellurium, r²SCAN's split-off energies were typically 5% under the measured ones (in Carrier and Wei, arXiv:cond-mat/0403409), while its gaps are usually too narrow, and its spin splittings have had only one test against measurement (Sakano et al., arXiv:1205.3005)."}, "notes": ["The bands, and so the gap, were made self-consistent with spin–orbit coupling, with no atom moved.", "Coordinates of k are in the reciprocal axes of the conventional cell.", "The remaining notes are on the crystal's structure and ground state.", "In a wide-gap oxide of Ti, V, Nb, Ta, Mo or W, the gap in r²SCAN is typically 0 to 15% below the measured edge of absorption, by our tests."], "caution": "The crystal's structure or ground state is in some doubt; see the notes after the results.", "values": {"r²SCAN_gap_without_the_coupling_eV": 3.21, "r²SCAN_gap_with_the_coupling_eV": 3.21, "valence_top_at": "near k = (0.42, 0, 0)", "conduction_bottom_at": "Γ", "valence_spin_splitting_meV": 3, "valence_spin_splitting_coefficient_α_eV_Å": "under 0.05", "conduction_spin_splitting_meV": 0, "conduction_spin_splitting_coefficient_α_eV_Å": "under 0.05"}, "structure": {"cell": {"a": 8.483, "b": 5.816, "c": 8.754, "beta": 113.82}, "sites": [["La", "2a", 0.2023, 0, 0.0853], ["La", "2a", 0.1789, 0.5117, 0.7419], ["Ti", "2a", 0.0987, 0.4644, 0.3054], ["Ti", "2a", 0.4956, 0.7333, 0.4771], ["Ti", "2a", 0.5263, 0.4358, 0.1853], ["O", "2a", 0.0264, 0.3774, 0.458], ["O", "2a", -0.0048, 0.7453, 0.8542], ["O", "2a", -0.0085, 0.2241, 0.8067], ["O", "2a", 0.3126, 0.3708, 0.031], ["O", "2a", 0.3422, 0.4634, 0.3786], ["O", "2a", 0.3467, 0.9757, 0.3924], ["O", "2a", 0.3276, 0.8672, 0.9081], ["O", "2a", 0.4347, 0.2207, 0.7036], ["O", "2a", 0.4074, 0.704, 0.6656]], "relaxed_in": "r²SCAN", "starting_structure": "a calculated one from the Materials Project"}, "ground_state": {"method": "r²SCAN", "program": "dft", "energy_above_hull_meV_per_atom": 90, "magnetic_order": "none"}, "notes_on_the_results": {"notes": ["Without the coupling, neither edge is a threefold level that lies clear of the other bands, so no split-off energy is given.", "Spins at the valence edge: the band's two branches lie 3.3 meV apart. The edge lies 0.067 Å⁻¹ from the zone-boundary point k = (0.5, 0, 0), where time reversal makes them meet, and 1.3 meV higher than the band there. Near that point they have no splitting that is linear in k, or one with a coefficient under 0.05 eV Å. The fit gives about 0.040, which is too small to be resolved here.", "Spins at the conduction edge: the band's two branches lie within 1 meV of each other. Near Γ they have no splitting that is linear in k, or one with a coefficient under 0.05 eV Å.", "The remaining notes are on the crystal's structure and ground state.", "The crystal's relaxation moved far from the starting structure.", "Another structure of this formula, one from the Materials Project in space group C2, lies 60 meV per atom below the crystal."]}, "run_times": {"this_property": ["r²SCAN+SOC single point with band energies (28 atoms, 24 k-points, with a search for the band edges over many further k-points): 2.3 min on 16 vCPUs (AMD EPYC)."]}}